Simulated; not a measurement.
{"formula": "SiO2", "space_group": "C2/c", "property": "electric field gradients and quadrupole couplings", "method": {"name": "r²SCAN", "program": "dft", "known_error": "In our tests on 74 crystals, 83 quadrupole couplings of various elements lay typically 10% from the measured ones, and within 25% four times in five, though small ones can be far off."}, "notes": ["The gradients are for atoms at rest. Vzz is the tensor's principal value of largest size. A coupling is the size of eQVzz/h, for the isotope's tabulated quadrupole moment Q (Stone, IAEA, INDC(NDS)-0833, 2021). A site's number counts its element's sites in the structure's order.", "The remaining notes are on the crystal's structure and ground state.", "A real form can lie above another if it is made at high pressure or temperature. DFT can also misrank two forms, as r²SCAN puts rutile above anatase, and hcp Co above bcc.", "The gap in r²SCAN is typically 20 to 30% too narrow, by our tests."], "caution": "The crystal's structure or ground state is in some doubt; see the notes after the results.", "structure": {"cell": {"a": 13.871, "b": 4.958, "c": 17.311, "beta": 106.3}, "sites": [["Si", "8f", 0.0203, 0.086, 0.0922], ["Si", "8f", 0.0572, 0.4323, 0.8391], ["Si", "8f", 0.2407, 0.2089, 0.1956], ["O", "4a", 0, 0, 0], ["O", "4e", 0, 0.4567, 0.25], ["O", "8f", 0.0005, 0.1658, 0.6446], ["O", "8f", 0.0537, 0.3337, 0.4031], ["O", "8f", 0.1351, 0.1811, 0.1277], ["O", "8f", 0.1724, 0.3631, 0.846], ["O", "8f", 0.2456, 0.0155, 0.2717]], "relaxed_in": "r²SCAN", "starting_structure": "a measured one from the Crystallography Open Database"}, "values": {"sites": {"Si1": {"Vzz_1e21_V_per_m2": -0.55, "asymmetry": 0.37}, "Si2": {"Vzz_1e21_V_per_m2": -0.86, "asymmetry": 0.58}, "Si3": {"Vzz_1e21_V_per_m2": 0.56, "asymmetry": 0.39}, "O1": {"Vzz_1e21_V_per_m2": 10.2, "asymmetry": 0.03, "Vzz_axis": "towards a neighbouring Si", "isotope": "17O", "quadrupole_coupling_size_MHz": 6.31, "highest_NQR_line_MHz": 1.89}, "O2": {"Vzz_1e21_V_per_m2": 8.62, "asymmetry": 0.2, "Vzz_axis": "at 20° to its shortest bond (to Si)", "isotope": "17O", "quadrupole_coupling_size_MHz": 5.34, "highest_NQR_line_MHz": 1.59}, "O3": {"Vzz_1e21_V_per_m2": 9.47, "asymmetry": 0.14, "Vzz_axis": "at 12° to its shortest bond (to Si)", "isotope": "17O", "quadrupole_coupling_size_MHz": 5.86, "highest_NQR_line_MHz": 1.75}, "O4": {"Vzz_1e21_V_per_m2": 8.82, "asymmetry": 0.25, "Vzz_axis": "at 21° to its shortest bond (to Si)", "isotope": "17O", "quadrupole_coupling_size_MHz": 5.46, "highest_NQR_line_MHz": 1.62}, "O5": {"Vzz_1e21_V_per_m2": 9.65, "asymmetry": 0.07, "Vzz_axis": "at 12° to its shortest bond (to Si)", "isotope": "17O", "quadrupole_coupling_size_MHz": 5.97, "highest_NQR_line_MHz": 1.79}, "O6": {"Vzz_1e21_V_per_m2": 9.45, "asymmetry": 0.13, "Vzz_axis": "at 14° to its shortest bond (to Si)", "isotope": "17O", "quadrupole_coupling_size_MHz": 5.85, "highest_NQR_line_MHz": 1.75}, "O7": {"Vzz_1e21_V_per_m2": 9.08, "asymmetry": 0.14, "Vzz_axis": "at 17° to its shortest bond (to Si)", "isotope": "17O", "quadrupole_coupling_size_MHz": 5.62, "highest_NQR_line_MHz": 1.68}}}, "ground_state": {"method": "r²SCAN", "program": "dft", "energy_above_hull_meV_per_atom": 12, "magnetic_order": "none"}, "notes_on_the_results": {"notes": ["By Löwdin's projections, O1's p orbital along the axis of Vzz holds 1.59 electrons, and the two across it 1.83 each on average; O3's p orbital along the axis of Vzz holds 1.60 electrons, and the two across it 1.82 each on average; O5's p orbital along the axis of Vzz holds 1.59 electrons, and the two across it 1.82 each on average. These counts move charge from anions to cations, so they compare only between sites with like neighbours, and to about 0.03 electron. In our tests such counts followed large changes of a gradient, but not always those of about 10%.", "The remaining notes are on the crystal's structure and ground state.", "The crystal's relaxation began in space group P2_1/c with 72 atoms in the primitive cell, and ended within 0.03 Å of the higher symmetry of space group C2/c.", "The crystal lies 12 meV per atom above another structure of this formula, a measured one (COD 9005017) in space group P3_221."]}, "run_times": {"this_property": ["r²SCAN single point with electric field gradients (36 atoms, 80 k-points): 8 s on 16 vCPUs (AMD EPYC).", "r²SCAN single point (36 atoms, 80 k-points): 11 s on 16 vCPUs (AMD EPYC).", "Together these used 5.1 vCPU-minutes."]}}